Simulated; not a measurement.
{"formula": "TlInGe2Br8", "space_group": "P-1", "property": "one free layer's structure and bands, and the energy to peel it off the crystal", "method": {"name": "r²SCAN+rVV10, with HSE06 for the gap that is marked so", "program": "dft", "known_error": "In our tests its exfoliation energies lay within the wide scatter of measurements for three crystals and 35% under the one measurement for a fourth, the gaps of 11 monolayers were on average a fifth narrower than tunnelling spectra give on a substrate (which itself narrows them), and the ionisation energies of three dichalcogenides were within 0.15 eV of the usual values on a substrate, so that with the narrow gaps their affinities came out 0.4 to 0.6 eV too large, while wide-gap BN's ionisation energy was 1.5 eV too small. Those tests were all without HSE06."}, "notes": ["Here k is in the reciprocal vectors of the layer's cell.", "The layer's other figures leave out spin–orbit coupling.", "The layer was relaxed with about 14 Å of vacuum between its images, keeping its symmetry, and wasn't tested for distortions or unstable vibrations. Its cell is converged to about 0.3% by its stress, with any steps made between relaxations in fixed cells.", "The space group and the ground state are the bulk crystal's, as are the sizes of the errors in the later notes, though their warnings about the method hold for the layer too.", "The remaining notes are on the crystal's structure and ground state.", "Without spin–orbit coupling, the gap in r²SCAN+rVV10 of a halide of Tl or Pb is typically about 10% too narrow."], "caution": "Some of these results are doubtful; see the notes after them.", "structure": {"free_layer": {"layer_group_in_its_standard_setting": "p-1", "cell": {"a": 6.095, "b": 8.73, "gamma": 106.07}, "columns": ["element", "x", "y", "height_Å"], "atoms": [["Tl", 0.0, 0.0, 0.0], ["In", 0.0, 0.5, 0.0], ["Ge", 0.4764, 0.7294, -2.67], ["Ge", 0.5236, 0.2706, 2.67], ["Br", 0.6908, 0.0049, -2.911], ["Br", 0.8325, 0.6333, -2.199], ["Br", 0.1741, 0.3506, -1.691], ["Br", 0.3785, 0.7666, -0.222], ["Br", 0.6215, 0.2334, 0.222], ["Br", 0.8259, 0.6494, 1.691], ["Br", 0.1676, 0.3667, 2.199], ["Br", 0.3092, 0.9951, 2.911]], "relaxed_in": "r²SCAN+rVV10"}, "bulk_crystal": {"cell": {"a": 6.231, "b": 7.52, "c": 8.388, "alpha": 91.72, "beta": 103.1, "gamma": 96.96}, "sites": [["Tl", "1a", 0, 0, 0], ["In", "1b", 0, 0, 0.5], ["Ge", "2i", 0.4693, 0.6278, 0.2498], ["Br", "2i", 0.1378, 0.7053, 0.3715], ["Br", "2i", 0.2241, 0.2241, 0.3507], ["Br", "2i", 0.2575, 0.6226, 0.9667], ["Br", "2i", 0.3649, 0.0429, 0.7644]], "relaxed_in": "r²SCAN+rVV10", "starting_structure": "a calculated one from the Alexandria database"}}, "values": {"exfoliation_energy_meV_per_Å2": 14.5, "exfoliation_energy_meV_per_atom": 61, "layer_band_gap_eV": 2.84, "layer_gap_is_direct": null, "layer_least_direct_gap_eV": 2.85, "layer_least_direct_gap_at": "a point near k = (0.41, −0.42)", "layer_band_gap_hse06_eV": 3.41, "layer_band_gap_with_spin_orbit_eV": 2.8, "layer_ionisation_energy_eV": 6.78, "layer_electron_affinity_eV": 3.94, "layer_magnetic_order": "none", "layer_thickness_between_outermost_nuclei_Å": 5.82, "layer_strain_when_freed_percent": {"least": -3.9, "greatest": 4.5}, "layer_spacing_in_the_crystal_Å": 7.45, "shortest_contact_between_layers_Å": 3.42}, "ground_state": {"method": "r²SCAN+rVV10", "program": "dft", "energy_above_hull_meV_per_atom": 55, "magnetic_order": "none"}, "notes_on_the_results": {"notes": ["The layer's gap comes out indirect, with its valence top at a point near k = (0.36, −0.4) and its conduction bottom at k = (0.5, −0.5), but by under 0.1 eV, too little for the method to settle.", "In HSE06, by the DFT code, at the same positions and without spin–orbit coupling, the layer's gap is 3.41 eV, direct or nearly so. The crystal's gap in HSE06 is 2.92 eV.", "In the DFT code's r²SCAN+rVV10, the layer's gap is 2.80 eV with spin–orbit coupling and 2.84 eV without.", "The shortest contact between the crystal's layers is Ge–Br, which may be partly a chemical bond, unlike those in the van der Waals crystals of our tests."]}, "run_times": {"this_property": ["r²SCAN+rVV10 single point, 12 runs (12 atoms, 48 k-points): 5 to 13 s each on 16 vCPUs (Intel Xeon), summing to 95 s.", "r²SCAN+rVV10 single point, 3 runs (12 atoms, 12 k-points, cell with vacuum): 19 to 22 s each on 4 vCPUs (Intel Xeon), summing to 60 s.", "r²SCAN+rVV10 relaxation in a fixed cell, 8 runs (12 atoms, 12 k-points, cell with vacuum): from 10 s (5 steps) to 30 s (8 steps) on 16 vCPUs (Intel Xeon), summing to 2.3 min.", "r²SCAN+rVV10 single point with band energies, 4 runs (12 atoms, 12 k-points, cell with vacuum): from 20 s (bands at 70 k-points) to 31 s (bands at 74 k-points) on 16 vCPUs (Intel Xeon), summing to 97 s.", "HSE06 single point with band energies, 2 runs (12 atoms): 19 s (32 k-points, bands at 4 k-points) and 21 s (6 k-points, bands at 6 k-points, cell with vacuum) on 32 vCPUs (Intel Xeon).", "r²SCAN+rVV10+SOC single point with band energies (12 atoms, 12 k-points, bands at 15 k-points, cell with vacuum): 23 s on 16 vCPUs (Intel Xeon).", "Together these used 2.0 vCPU-hours."]}}